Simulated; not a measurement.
{"molecule": "WO2Et2", "what": "The cross section and rate for the ionisation of diethyldioxotungsten by electrons, with its polarisability, in the gas", "formula": "C4H10O2W", "ligands": {"Et": "ethyl"}, "about": "Each species is calculated as one molecule in vacuum, in its lowest form found. Molecules are chosen to fill series, and some have never been made.", "series": ["The ions of WO2X2, in the gas"], "method": {"structure": "The lowest form found of the neutral, a singlet, from starts that the learned potential OrbMol-v2 proposed. It was relaxed in ωB97X-D3(BJ), in PySCF.", "cross_section": "The binary-encounter-Bethe (BEB) model of Kim and Rudd (Phys. Rev. A 50, 3954), a formula with no fitted constant, on the binding and kinetic energies of Hartree–Fock orbitals from PySCF 2.15.1. Those are in def2-TZVP. The level with the largest share (100%) of the orbital that ωB97X-D3(BJ)'s ion lacks is moved to ωB97M-V's vertical ionisation energy, as is any that lies above that, and the others keep Hartree–Fock's energies, which are often too deep. The rates depend strongly on those levels, so they're rougher than the peak. It's the total over all the ions that a collision gives, but leaves out excitation followed by autoionisation. Orbitals of like energies are listed together. Atoms beyond Ne have that basis uncontracted, and SBKJC core potentials, after Huo and Kim (Chem. Phys. Lett. 319, 576). Ionisation from those cores is left out.", "on_G₀W₀'s_levels": "The same sum, on ωB97X-D3(BJ)'s orbitals in that basis, with their binding energies from PySCF's G₀W₀ (density-fitted, by analytic continuation), and with no level moved. Each estimates a band of the photoelectron spectrum, without spin–orbit coupling, though beyond about 20 eV a real band often breaks up into satellites. Levels that DFT puts deeper than 40 eV only keep DFT's energies, and are marked so. A level's make-up is Löwdin's, in the free atoms' orbitals.", "dipole_and_polarisability": "ωB97M-V without its VV10 term, in PySCF, with all electrons in x2c-TZVPPall and diffuse functions. The polarisability is the electronic part alone, from the dipole in small static fields."}, "checks_against_measurements": ["On 1 measured peak cross section of a transition metal's compound, BEB on Hartree–Fock's levels is off by 0.30 Å² (2.0%), but that is too few to judge. BEB on G₀W₀'s levels is off by 9.7%.", "The rates, and the cross sections away from the peak, aren't checked.", "On 23 measured first photoelectron bands of transition metals' compounds (mostly closed shells), G₀W₀ is off by a mean of 0.25 eV (2.6%) and at most 0.7 eV, which passes the limit of 5% that was set beforehand. Their deeper levels aren't checked.", "On 16 measured polarisabilities (of hydrides, halides, three metallocenes and OsO4), ωB97M-V is off by a mean of 0.31 Å³ (3.6%), which passes the limit of 6% that was set beforehand, as do its trends. It had no case like this one, so this counts as unchecked."], "doubts": ["Some of these results are doubtful; see the notes after them."], "vertical_ionisation_energy_eV": {"ωB97M-V": 10.29, "PBE0-D3(BJ)": 9.89, "r²SCAN-D4": 9.62, "B2GP-PLYP-D3(BJ)": 10.32, "CCSD(T)": 10.13}, "Hartree–Fock_orbitals_[binding_eV,kinetic_eV,electrons]": [[11.4, 41.0, 2, "moved to the ionisation energy"], [12.2, 32.9, 2], [12.6, 61.6, 2], [13.7, 45.0, 4], [13.8, 54.5, 2], [14.4, 35.3, 4], [14.7, 34.1, 2], [15.1, 34.8, 2], [15.4, 54.6, 2], [16.0, 54.6, 2], [16.6, 27.3, 4], [17.1, 26.0, 2], [17.6, 23.5, 2], [23.4, 33.9, 4], [28.4, 34.7, 4], [33.5, 81.3, 4], [56.6, 49.7, 6], [96.7, 36.7, 2], [306.0, 435.9, 8], [559.6, 794.6, 4]], "BEB_cross_section_Å²": {"12 eV": 0.184, "15 eV": 1.12, "20 eV": 4.6, "30 eV": 10.2, "50 eV": 15.3, "70 eV": 16.7, "100 eV": 16.7, "200 eV": 13.7, "500 eV": 8.27, "1000 eV": 5.07}, "its_peak": {"eV": 83, "Å²": 16.8}, "BEB_rate_coefficient_for_Maxwellian_electrons_m³_per_s": {"kT = 2 eV": {"value": 1.8e-16, "with_the_methods'_highest_and_lowest_ionisation_energies": [1.8e-16, 2.3e-16]}, "kT = 3 eV": {"value": 1.9e-15, "with_the_methods'_highest_and_lowest_ionisation_energies": [1.9e-15, 2.2e-15]}, "kT = 5 eV": {"value": 1.6e-14, "with_the_methods'_highest_and_lowest_ionisation_energies": [1.6e-14, 1.7e-14]}, "kT = 10 eV": {"value": 9.8e-14, "with_the_methods'_highest_and_lowest_ionisation_energies": [9.8e-14, 1e-13]}}, "on_G₀W₀'s_levels": {"G₀W₀_levels_[binding_eV,kinetic_eV,electrons,make-up]": [[10.3, 42.5, 2, "52% C 2p, 27% O 2p"], [10.9, 64.5, 2, "97% O 2p"], [11.1, 33.6, 2, "57% C 2p"], [12.2, 59.4, 2, "72% O 2p"], [12.5, 44.6, 4, "40% O 2p, 26% C 2p"], [13.2, 39.0, 4, "38% C 2p, 26% H 1s"], [13.4, 40.1, 2, "44% C 2p, 22% O 2p"], [13.7, 46.1, 2, "36% C 2p, 32% O 2p"], [13.9, 37.4, 2, "54% C 2p"], [13.9, 51.1, 2, "59% O 2p, 27% W 5d"], [15.3, 27.7, 4, "62% C 2p, 24% H 1s"], [15.8, 26.1, 2, "62% C 2p, 29% H 1s"], [16.2, 23.9, 2, "62% C 2p, 28% H 1s"], [20.7, 34.7, 4, "39% C 2s, 36% H 1s"], [24.5, 35.6, 4, "60% C 2s, 29% H 1s"], [27.7, 82.7, 4, "81% O 2s"], [50.6, 49.6, 6, "95% W 5p", "DFT's"], [86.1, 37.2, 2, "95% W 5s", "DFT's"], [280.0, 435.5, 8, "99% C 1s", "DFT's"], [523.1, 793.9, 4, "100% O 1s", "DFT's"]], "BEB_cross_section_Å²": {"12 eV": 0.341, "15 eV": 2.13, "20 eV": 6.51, "30 eV": 12.9, "50 eV": 18.2, "70 eV": 19.6, "100 eV": 19.3, "200 eV": 15.7, "500 eV": 9.36, "1000 eV": 5.71}, "its_peak": {"eV": 78, "Å²": 19.7}, "BEB_rate_coefficient_for_Maxwellian_electrons_m³_per_s": {"kT = 2 eV": 3.1e-16, "kT = 3 eV": 3e-15, "kT = 5 eV": 2.2e-14, "kT = 10 eV": 1.3e-13}, "agreement": "Its first level, at 10.28 eV, is within 1% of ωB97M-V's vertical ionisation energy without its spin–orbit shift. Its peak is 17% above that on Hartree–Fock's levels, and its rate at kT = 3 eV is 55% above theirs."}, "in_ωB97M-V": {"dipole_moment_D": 4.39, "mean_polarisability_Å³": 14.2}, "atoms_in_ωB97X-D3(BJ)_Å": "W 0.000 0.000 0.000; O 1.372 -0.238 0.978; O 0.068 1.507 -0.786; C -1.421 -1.357 -2.221; C -0.079 -1.496 -1.484; H -2.283 -1.387 -1.532; H -1.572 -2.175 -2.944; H -1.476 -0.408 -2.777; H 0.012 -2.475 -0.980; H 0.773 -1.415 -2.178; C -1.878 -1.517 1.727; C -1.700 -0.067 1.246; H -1.971 -2.228 0.888; H -1.027 -1.843 2.346; H -2.790 -1.630 2.335; H -1.592 0.628 2.095; H -2.570 0.279 0.659", "notes_on_the_results": {"doubts": ["In the reference determinant of B2GP-PLYP-D3(BJ), WO2Et2⁺ at the neutral's structure is a mixture of spins (⟨S²⟩ is 0.94, against 0.75 for a pure doublet), which makes B2GP-PLYP-D3(BJ) less sure."]}, "run_times": ["ωB97X-D3(BJ) relaxations of a neutral species, with its vibrations, and its single points in four functionals and with spin–orbit coupling, and its ions at that structure, its Hartree–Fock orbitals and its dipole in small fields, in PySCF (17 atoms): 1,174 s on 8 vCPUs (AMD EPYC).", "ωB97X-D3(BJ) single points of a neutral and its cation, with the neutral's Hartree–Fock orbitals and G0W0 levels, in PySCF (17 atoms): 97 s on 8 vCPUs (AMD EPYC)."]}